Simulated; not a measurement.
{"formula": "Sr2CuO3", "space_group": "Immm", "property": "infrared spectrum", "method": {"name": "PBEsol+U (U = 7 eV on Cu), from the harmonic vibrations at Γ and the Born charges", "program": "dft", "known_error": "In our tests of r²SCAN on 200 measured infrared and Raman lines of 41 crystals, half of the frequencies were within 1.6% and nine in ten within 7%, soft ones worst, but no intensity was compared with a measurement; none of those tests was in PBEsol+U."}, "notes": ["By symmetry, the optical modes are 2Ag + 2B2g + 2B3g, seen in Raman spectra alone; and 3B1u + 3B2u + 3B3u, seen in infrared spectra alone.", "The magnetic order has less symmetry than the atoms, and the modes are averaged over its domains, so any splitting that it causes is left out.", "The lines are at their harmonic, transverse frequencies. Stability away from Γ wasn't calculated. Only some are described one by one, mostly the strongest. Intensities are areas, averaged over directions and for a mole of the formula as it's written. A relative one has the largest as 100, and is null where symmetry forbids the line. Brackets give the direction of the field that is absorbed. Only the main shares of the kinetic energy are given. A line with no motion named may still stretch bonds.", "The remaining notes are on the crystal's structure and ground state.", "r²SCAN can choose the wrong magnetic order, or give one to a crystal that really has none."], "caution": "Some of these results are doubtful; see the notes after them.", "values": {"infrared_active_lines": 9, "strongest_line_cm-1": 445, "its_intensity_km_per_mol": 661, "total_intensity_km_per_mol": 3291, "highest_polar_longitudinal_frequency_cm-1": 574, "lines": [{"frequency_cm-1": 117, "symmetry": "B2g", "relative_intensity": null, "raman_active": true, "kinetic_energy": "Sr 92%"}, {"frequency_cm-1": 153, "symmetry": "B3u (∥ a)", "relative_intensity": 28, "raman_active": false, "kinetic_energy": "Cu 54%, Sr 34%"}, {"frequency_cm-1": 167, "symmetry": "B2u (∥ b)", "relative_intensity": 27, "raman_active": false, "kinetic_energy": "Cu 46%, Sr 38%, O 17%"}, {"frequency_cm-1": 203, "symmetry": "B3u (∥ a)", "relative_intensity": 16, "raman_active": false, "kinetic_energy": "O 85%"}, {"frequency_cm-1": 206, "symmetry": "B1u (∥ c)", "relative_intensity": 31, "raman_active": false, "kinetic_energy": "Cu 49%, Sr 38%"}, {"frequency_cm-1": 294, "symmetry": "B3u (∥ a)", "relative_intensity": 66, "raman_active": false, "kinetic_energy": "O 86%"}, {"frequency_cm-1": 317, "symmetry": "B2u (∥ b)", "relative_intensity": 92, "raman_active": false, "kinetic_energy": "O 80%, Cu 19%"}, {"frequency_cm-1": 372, "symmetry": "B1u (∥ c)", "relative_intensity": 51, "raman_active": false, "kinetic_energy": "O 83%, Cu 16%"}, {"frequency_cm-1": 445, "symmetry": "B1u (∥ c)", "relative_intensity": 100, "raman_active": false, "kinetic_energy": "O 87%", "motion": "stretches Cu–O"}, {"frequency_cm-1": 540, "symmetry": "B2u (∥ b)", "relative_intensity": 87, "raman_active": false, "kinetic_energy": "O 87%", "motion": "stretches Cu–O"}], "all_absorbing_lines_cm-1": [153, 167, 203, 206, 294, 317, 372, 445, 540], "their_relative_intensities": [28, 27, 16, 31, 66, 92, 51, 100, 87]}, "structure": {"cell": {"a": 3.51, "b": 3.915, "c": 12.639}, "sites": [["Sr", "4i", 0, 0, 0.3528], ["Cu", "2a", 0, 0, 0], ["O", "2d", 0.5, 0, 0.5], ["O", "4i", 0, 0, 0.1544]], "relaxed_in": "r²SCAN", "starting_structure": "a measured one from the Crystallography Open Database"}, "ground_state": {"method": "r²SCAN", "program": "dft", "energy_above_hull_meV_per_atom": 0, "magnetic_order": "antiferromagnetic"}, "notes_on_the_results": {"notes": ["Perturbation theory here doesn't take r²SCAN with spin, so the crystal was relaxed again in PBEsol+U, with a U of 7 eV on Cu. These results are for that crystal, and the structure that is given is the one from which it began. The new cell is 1.5% smaller, and its gap on the k-mesh is 1.34 eV.", "The second strongest line, at 317 cm⁻¹, is 92% as strong as the strongest, so a small error could make them change places.", "The Born charges, as means over directions and each element's atoms, are 2.48 for Sr, 1.49 for Cu and −2.15 for O.", "The remaining notes are on the crystal's structure and ground state.", "Without a U, the gap in r²SCAN of a compound with moments on an open d shell can be several times too narrow."]}, "run_times": {"this_property": ["PBEsol+U single point, 5 runs (12 atoms, spin-polarised): from 5 s (32 k-points, light settings) to 19 s (240 k-points) on 4 vCPUs (AMD EPYC), summing to 51 s.", "PBEsol+U search for the lowest filling of the orbitals, 2 runs (12 atoms, 20 k-points, spin-polarised, light settings): 3 to 8 s each on 4 vCPUs.", "PBEsol+U relaxation (12 atoms, 60 k-points, spin-polarised, 8 steps): 26 s on 16 vCPUs (AMD EPYC).", "PBEsol+U single point with band energies, 3 runs (12 atoms, 240 k-points, spin-polarised): from 11 s (bands at 30 k-points) to 18 s (bands at 42 k-points) on 16 vCPUs, summing to 45 s.", "PBEsol+U DFPT Γ-point phonons, permittivity and Born charges with their ground state (12 atoms, 135 k-points, 240-point k-mesh for the field's response in a reduced basis, spin-polarised): 13 min on 16 vCPUs (Intel Xeon).", "Together these used 3.9 vCPU-hours."]}}